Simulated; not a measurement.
{"formula": "Zr8C2N", "space_group": "C2/m", "property": "orbital make-up of the electronic states", "method": {"name": "r²SCAN, with Löwdin's projections of the states", "program": "our DFT code", "known_error": "In our tests on 61 crystals, our DFT code and VASP agreed within 0.05 eV on a centre and 1 point on a share nine times in ten, but another choice of orbitals often changes a share by 10 to 60% of itself, and typically moves a centre by 0.1 eV, or by 0.3 for an early metal's d and 0.7 for a metal's p."}, "notes": ["Our DFT code projects the states on free atoms' orbitals, made orthogonal by Löwdin's method, and our own script averages over energy, so counts and shares are approximate.", "A shell's centre is the mean energy of the middle 80% of its filled states, over all its element's atoms, and its marks are the means around their 10% and 90% points. Its count includes its share of the bonds, so a formally empty shell has one too.", "What a shell has below the lowest energy that is counted, as in the 2s bands of N, O and F, is left out, so its count can be short.", "Energies are from the Fermi level, and states are counted down to −12 eV. A shell may have gaps between its marks, so its centre is a mean and needn't be a level. Weight in a distant band can pull a mark far out, and the centre too.", "Densities of states are of both spins, and are converged to about 5%, except beside narrow peaks and in dips. Those at the Fermi level are averaged over about 0.1 eV, so beside a steep edge they take in its tail.", "The rest of the states lies in shells that aren't named, such as most elements' outer s, or in no orbital, as between the atoms. Most metals' empty p shells aren't projected on, so their neighbours' counts and shares take in part of that weight."], "values": {"filled_shells": {"Zr 4d": {"electrons_per_atom": 2.9, "centre_eV": -1.55, "lower_mark_eV": -4.7, "upper_mark_eV": -0.3}, "C 2p": {"electrons_per_atom": 3.3, "centre_eV": -2.72, "lower_mark_eV": -4.1, "upper_mark_eV": -1.1}, "N 2p": {"electrons_per_atom": 4.1, "centre_eV": -4.5, "lower_mark_eV": -5.0, "upper_mark_eV": -2.2}}, "states_at_the_fermi_level_per_eV_per_atom": 0.62, "mean_states_per_eV_per_atom_in_ranges_from_the_fermi_level": {"−1.5 to 0 eV": 1.01, "−0.3 to 0 eV": 0.96, "0 to 0.3 eV": 0.41, "0 to 1.5 eV": 0.52}, "shares_at_the_fermi_level_percent": {"Zr 4d": 82, "C 2p": 4, "N 2p": 1, "the rest": 14}, "states_at_the_fermi_level_per_eV_per_atom_of_its_element": {"Zr 4d": 0.69, "C 2p": 0.12, "N 2p": 0.057}}, "structure": {"cell": {"a": 10.449, "b": 7.726, "c": 4.971, "beta": 90.72}, "sites": [["Zr", "4i", 0.1755, 0, 0.7437], ["Zr", "4i", 0.3924, 0, 0.2483], ["Zr", "8j", 0.1025, 0.2082, 0.2404], ["C", "4i", 0.3887, 0, 0.7458], ["N", "2a", 0, 0, 0]], "relaxed_in": "r²SCAN", "starting_structure": "a calculated one from the Alexandria database"}, "ground_state": {"method": "r²SCAN", "program": "our DFT code", "energy_above_hull_meV_per_atom": 102, "magnetic_order": "none"}, "notes_on_the_results": {"notes": ["Within 1.5 eV of the Fermi level the density of states, per eV and atom and averaged over about 0.1 eV, is highest (1.22) at −0.70 eV. It stays above half of that from −1.43 to +0.03 eV. Within 1.5 eV of the Fermi level it is lowest (0.39) at +0.20 eV."]}, "run_times": {"this_property": ["Our DFT code, r²SCAN single point with density of states (11 atoms, 252 k-points, 1,573-point k-mesh for the density of states): 37 s on 16 vCPUs (AMD EPYC)."]}}